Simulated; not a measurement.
{"formula": "C12H10N4O2", "space_group": "P2_1/c", "property": "band gap", "method": {"name": "HSE06, without phonons or spin–orbit coupling, but for the values that name the coupling", "program": "dft", "known_error": ""}, "notes": ["HSE06's band edges were sought on its k-mesh, at points where the ground state's bands lie at or near their edges, and where its own levels pointed to a narrower gap. So a place that symmetry doesn't fix is usually taken from those bands, and is only rough.", "Coordinates of k are in the reciprocal axes of the conventional cell."], "caution": "The crystal's structure or ground state is in some doubt; see the notes after the results.", "structure": {"cell": {"a": 3.665, "b": 12.649, "c": 10.913, "beta": 101.64}, "sites": [["C", "4e", 0.0453, 0.0422, 0.4545], ["C", "4e", 0.3002, 0.2343, 0.333], ["C", "4e", 0.318, 0.6195, 0.5071], ["C", "4e", 0.3694, 0.2131, 0.4614], ["C", "4e", 0.4121, 0.6031, 0.6355], ["C", "4e", 0.4296, 0.7119, 0.4582], ["H", "4e", 0.1588, 0.1767, 0.267], ["H", "4e", 0.1636, 0.5606, 0.4456], ["H", "4e", 0.2974, 0.1222, 0.6117], ["H", "4e", 0.3385, 0.531, 0.6789], ["H", "4e", 0.3644, 0.7275, 0.3587], ["O", "4e", 0.0649, 0.534, 0.1588], ["N", "4e", 0.2522, 0.1221, 0.515], ["N", "4e", 0.4035, 0.1752, 0.7869]], "relaxed_in": "r²SCAN+rVV10", "starting_structure": "a measured one from the Crystallography Open Database"}, "values": {"band_gap_eV": 3.8, "gap_type": "indirect", "valence_top_at": "near k = (0.22, 0, −0.58)", "conduction_bottom_at": "Γ", "least_direct_gap_eV": 3.88, "least_direct_gap_at": "Γ", "band_gap_with_spin_orbit_eV": 3.8}, "ground_state": {"method": "r²SCAN+rVV10", "program": "dft", "energy_above_hull_meV_per_atom": 209, "band_gap_eV": 3.01, "magnetic_order": "none"}, "notes_on_the_results": {"notes": ["Spin–orbit coupling doesn't change the gap in r²SCAN on this structure, and so is taken not to change HSE06's.", "The remaining notes are on the crystal's structure and ground state.", "Its volume ends 8% smaller and its cell's a ends 6% shorter than in the measured structure from which it began. The calculation leaves out thermal and zero-point expansion."]}, "run_times": {"this_property": ["HSE06 single point with band energies (56 atoms, 12 k-points, bands at 5 k-points): 22 s on 16 vCPUs (AMD EPYC).", "r²SCAN single point, 2 runs (56 atoms): 6 s (20 k-points) and 15 s (80 k-points) on 16 vCPUs (AMD EPYC).", "r²SCAN single point with band energies, 2 runs (56 atoms, 20 k-points): 9 s (bands at 15 k-points) and 17 s (bands at 67 k-points) on 16 vCPUs (AMD EPYC).", "r²SCAN+SOC single point with band energies (56 atoms, 20 k-points, with a search for the band edges over many further k-points): 19 s on 16 vCPUs (AMD EPYC).", "Together these used 23 vCPU-minutes.", "Of these, the runs added for a study of the band edges with spin–orbit coupling (methods run: r²SCAN, r²SCAN+SOC) used 18 vCPU-minutes.", "A calculation may also rest on runs that weren't added for it."]}}